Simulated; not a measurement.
{"formula": "Cu10Sb3", "space_group": "P6_3/m", "property": "vacancy", "of": {"defect": "Sb vacancy", "ends_as": "Cu on Sb's site beside a vacancy of Cu", "charge": 0}, "method": {"name": "r²SCAN supercell, relaxed in a fixed cell", "program": "dft", "known_error": "In 25 pure metals the vacancy's energy was 0.3 eV from the measured one on average and up to 1.1 eV off; no alloy or metallic compound was checked, and of magnetic compounds only two oxides, whose O vacancies were 0.3 and 0.9 eV too high."}, "notes": ["It is in a supercell of 78 atoms that repeats every 10.0 Å.", "The values leave out spin–orbit coupling."], "values": {"formation_energy_with_its_atom_put_in_its_element_eV": -0.03, "the_same_with_no_atom_moved_eV": 1.41, "element_as": "rhombohedral Sb (space group R-3m)", "change_of_net_moment_muB": 0.0}, "structure": {"cell": {"a": 10.01, "c": 4.256}, "sites": [["Cu", "2c", "1/3", "2/3", 0.25], ["Cu", "6h", 0.0233, 0.4414, 0.25], ["Cu", "6h", 0.1652, 0.0492, 0.25], ["Cu", "6h", 0.5046, 0.2954, 0.25], ["Sb", "6h", 0.1067, 0.7432, 0.25]], "relaxed_in": "r²SCAN", "starting_structure": "a calculated one from the Materials Project"}, "ground_state": {"method": "r²SCAN", "program": "dft", "energy_above_hull_meV_per_atom": 86, "magnetic_order": "none"}, "notes_on_the_results": {"notes": ["Since its energy is below zero, the perfect crystal would give up some Sb to the element.", "Relaxing moves the nearest atoms: 12 Cu by 0.09 to 2.65 Å inwards. One Cu atom moves into the empty site and leaves its own, so the defect is an antisite beside a vacancy of Cu. The distances that shorten by 0.4 Å or more, to under 3.6 Å, are 2 Cu–Cu from 4.80 to 2.59 Å, 1 Cu–Cu from 3.95 to 2.57 Å, 1 Cu–Cu from 4.26 to 2.57 Å, 2 Cu–Cu from 5.16 to 2.62 Å and 1 Cu–Cu from 3.82 to 2.62 Å.", "A learned potential (PET-OMat) gave DFT its first guess. It also pushed the atoms around this vacancy to look for other minima, and the lowest that it reached in that way led DFT to the form that counts. Such a search can miss a still lower one. Also relaxed: the same site from its first guess, 0.08 eV higher (its largest move is Cu's 2.72 Å and its shortest new contact is Cu–Cu at 2.58 Å)."]}, "run_times": {"this_property": ["The learned potential PET-OMat, relaxations of a supercell with a vacancy (77 atoms, 1 defect position): 34 s on 16 vCPUs (Intel Xeon).", "r²SCAN relaxation in a fixed cell, 4 runs (3×3×3 k-mesh): from 2.5 min (78 atoms, 4 steps) to 8.0 min (77 atoms, 12 steps) on 16 vCPUs, summing to 21 min.", "r²SCAN single point, 9 runs (77 atoms): from 1.9 min (3×3×3 k-mesh) to 16 min (180 k-points) on 16 vCPUs (Intel Xeon), summing to 62 min.", "r²SCAN single point, 2 runs (26 atoms): 19 s (81 k-points) and 65 s (540 k-points) on 4 vCPUs (AMD EPYC).", "Together these used 23 vCPU-hours.", "Its runs, timed or not, include those on the perfect crystal, but not any shared ones behind its element's energy."]}}